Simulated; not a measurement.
{"formula": "Hf3IrC", "space_group": "Cmcm", "property": "plasma frequency and Fermi velocity", "method": {"name": "r²SCAN", "program": "The DFT code and BoltzTraP2 26.3.1", "known_error": "In our tests on 28 metals, its plasma frequencies missed the measured ones by 13% in the median and were mostly too high, most of all in the magnets Fe and FeSn, at 1.7 and 2.6 times the measured."}, "notes": ["BoltzTraP2 interpolated the bands from 551 irreducible k-points. The sums over the Fermi surface are at 300 K, without spin–orbit coupling. The plasma frequency is Drude's, unscreened. All electrons are taken to have one mean free path λ, which isn't calculated. Correlations that make electrons heavier are left out."], "structure": {"cell": {"a": 3.282, "b": 11.584, "c": 8.823}, "sites": [["Hf", "4c", 0, 0.0579, 0.25], ["Hf", "8f", 0, 0.3698, 0.0591], ["Ir", "4c", 0, 0.7447, 0.25], ["C", "4a", 0, 0, 0]], "relaxed_in": "r²SCAN", "starting_structure": "a calculated one from the Open Quantum Materials Database"}, "values": {"plasma_frequency_eV": 2.63, "rms_fermi_velocity_1e5_m_per_s": 2.39, "resistivity_times_mean_free_path_1e-16_ohm_m2": 19.3, "lowest_plasma_frequency_eV": 1.85, "highest_plasma_frequency_eV": 3.66, "resistivity_times_mean_free_path_along_best_axis_1e-16_ohm_m2": 11.3, "resistivity_times_mean_free_path_along_worst_axis_1e-16_ohm_m2": 31.4}, "ground_state": {"method": "r²SCAN", "program": "dft", "energy_above_hull_meV_per_atom": 37, "magnetic_order": "none"}, "notes_on_the_results": {"notes": ["The plasma frequency is 3.66 eV along a, 1.97 along c and 1.85 along b, with a root mean square of 2.63. On their own k-mesh, these sums have 0.78 states per eV and atom at the Fermi level.", "The resistivity times λ is 11.3 × 10⁻¹⁶ Ω m² along a, 28.6 along c and 31.4 along b, with a harmonic mean of 19.3."]}, "run_times": {"this_property": ["r²SCAN single point with band energies, 5 runs (10 atoms, 288 k-points): from 15 s (bands at 88 k-points) to 83 s (bands at 320 k-points) on 16 vCPUs, summing to 2.8 min.", "BoltzTraP2, band interpolation and Boltzmann transport, 3 runs (10 atoms, 7 bands): from 3 s (88 irreducible k-points) to 4 s (551 irreducible k-points) on 4 vCPUs (AMD EPYC), summing to 10 s.", "Together these used 46 vCPU-minutes."]}}